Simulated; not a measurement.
{"formula": "LaYMg17", "space_group": "R3m", "property": "plasma frequency and Fermi velocity", "method": {"name": "r²SCAN", "program": "The DFT code and BoltzTraP2 26.3.1", "known_error": "In our tests on 28 metals, its plasma frequencies missed the measured ones by 13% in the median and were mostly too high, most of all in the magnets Fe and FeSn, at 1.7 and 2.6 times the measured."}, "notes": ["BoltzTraP2 interpolated the bands from 1008 irreducible k-points. The sums over the Fermi surface are at 300 K, without spin–orbit coupling. The plasma frequency is Drude's, unscreened. All electrons are taken to have one mean free path λ, which isn't calculated. Correlations that make electrons heavier are left out."], "values": {"plasma_frequency_eV": 3.06, "rms_fermi_velocity_1e5_m_per_s": 4.94, "resistivity_times_mean_free_path_1e-16_ohm_m2": 27.4, "lowest_plasma_frequency_eV": 2.96, "highest_plasma_frequency_eV": 3.26, "resistivity_times_mean_free_path_along_best_axis_1e-16_ohm_m2": 24.7, "resistivity_times_mean_free_path_along_worst_axis_1e-16_ohm_m2": 29.0}, "structure": {"cell": {"a": 10.257, "c": 15.218}, "sites": [["La", "3a", 0, 0, 0.0009], ["Y", "3a", 0, 0, 0.339], ["Mg", "3a", 0, 0, 0.5683], ["Mg", "3a", 0, 0, 0.7662], ["Mg", "9b", 0.1661, 0.8339, 0.1532], ["Mg", "9b", 0.1681, 0.8319, 0.5026], ["Mg", "9b", 0.1727, 0.8273, 0.8491], ["Mg", "18c", 0.0331, 0.3644, 0.335]], "relaxed_in": "r²SCAN", "starting_structure": "a calculated one from the Alexandria database"}, "ground_state": {"method": "r²SCAN", "program": "dft", "energy_above_hull_meV_per_atom": 9, "magnetic_order": "none"}, "notes_on_the_results": {"notes": ["The plasma frequency is 2.96 eV in the ab plane and 3.26 along c, with a root mean square of 3.06. On their own k-mesh, these sums have 0.36 states per eV and atom at the Fermi level.", "The resistivity times λ is 29.0 × 10⁻¹⁶ Ω m² in the ab plane and 24.7 along c, with a harmonic mean of 27.4."]}, "run_times": {"this_property": ["r²SCAN single point with band energies, 9 runs (19 atoms, 108 k-points): from 13 s (bands at 26 k-points) to 2.1 min (bands at 1,008 k-points) on 16 vCPUs (AMD EPYC), summing to 8.9 min.", "BoltzTraP2, band interpolation and Boltzmann transport, 5 runs (19 atoms): from 2 s (6 bands, 26 irreducible k-points) to 8 s (7 bands, 1,008 irreducible k-points) on 4 vCPUs (Intel Xeon), summing to 18 s.", "Together these used 2.4 vCPU-hours."]}}